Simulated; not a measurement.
{"formula": "TaOBr3", "space_group": "C2/m", "property": "spin–orbit splittings at the band edges", "method": {"name": "r²SCAN with spin–orbit coupling", "program": "dft", "known_error": "In our tests on 11 semiconductors with no atom heavier than tellurium, r²SCAN's split-off energies were typically 5% under the measured ones (in Carrier and Wei, arXiv:cond-mat/0403409), while its gaps are usually too narrow, and its spin splittings have had only one test against measurement (Sakano et al., arXiv:1205.3005)."}, "notes": ["The bands, and so the gap, were made self-consistent with spin–orbit coupling, with no atom moved.", "The crystal has an inversion, which with time reversal keeps every level twofold, so no band's spins are split.", "Coordinates of k are in the reciprocal axes of the conventional cell.", "The remaining notes are on the crystal's structure and ground state.", "The gap of a halide in r²SCAN+rVV10 is typically 25 to 35% too narrow, by our tests."], "values": {"r²SCAN_gap_without_the_coupling_eV": 2.64, "r²SCAN_gap_with_the_coupling_eV": 2.54, "valence_top_at": "Γ", "conduction_bottom_at": "near k = (0, 0.04, 0)", "valence_spin_splitting_meV": 0, "valence_spin_splitting_coefficient_α_eV_Å": 0, "conduction_spin_splitting_meV": 0, "conduction_spin_splitting_coefficient_α_eV_Å": 0}, "structure": {"cell": {"a": 13.383, "b": 3.809, "c": 11.617, "beta": 119.37}, "sites": [["Ta", "4i", 0.1233, 0, 0.1949], ["O", "4i", 0.3892, 0, 0.8243], ["Br", "4i", 0.1074, 0, 0.9539], ["Br", "4i", 0.1062, 0, 0.3937], ["Br", "4i", 0.3308, 0, 0.2929]], "relaxed_in": "r²SCAN+rVV10", "starting_structure": "a calculated one from the Open Quantum Materials Database"}, "ground_state": {"method": "r²SCAN+rVV10", "program": "dft", "energy_above_hull_meV_per_atom": 0, "magnetic_order": "none"}, "notes_on_the_results": {"notes": ["Without the coupling, neither edge is a threefold level that lies clear of the other bands, so no split-off energy is given."]}, "run_times": {"this_property": ["r²SCAN single point, 2 runs (10 atoms): 6 s (36 k-points) and 15 s (160 k-points) on 4 vCPUs (Intel Xeon).", "r²SCAN single point with band energies (10 atoms, 36 k-points, bands at 98 k-points): 7 s on 16 vCPUs (AMD EPYC).", "r²SCAN single point with band energies (10 atoms, 36 k-points, bands at 20 k-points): 15 s on 4 vCPUs (Intel Xeon).", "r²SCAN+SOC single point with band energies (10 atoms, 36 k-points, with a search for the band edges over many further k-points): 6 s on 16 vCPUs (AMD EPYC).", "Together these used 5.9 vCPU-minutes."]}}